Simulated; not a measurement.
{"formula": "TiVC", "space_group": "P3m1", "property": "Bader charges", "method": {"name": "r²SCAN, with Bader's analysis of the density", "program": "our DFT code", "known_error": "In our tests on over 100 crystals, our DFT code's and VASP's mean charges of an element differed by 0.01 e in the median, and by about 0.3 e at most, in perchlorates, where our DFT code's match a calculation with all the electrons."}, "notes": ["A Bader charge is not an oxidation state: in a salt it's usually smaller, and in an alloy it also counts how the atoms share the space.", "Our own script averages the atoms' charges, and gives any maximum of the density on a bond between two like atoms of a non-metal or metalloid to those atoms.", "Electrons between the atoms, as in an electride, count as an atom's unless the density has a maximum there."], "caution": "The crystal's structure or ground state is in some doubt; see the notes after the results.", "values": {"mean_charges_e": {"Ti": 1.28, "V": 0.62, "C": -1.9}, "mean_basin_volumes_Å3": {"Ti": 10.7, "V": 13.2, "C": 11.7}}, "structure": {"cell": {"a": 2.958, "c": 4.703}, "sites": [["Ti", "1a", 0, 0, 0], ["V", "1b", "1/3", "2/3", 0.4965], ["C", "1c", "2/3", "1/3", 0.2646]], "relaxed_in": "r²SCAN", "starting_structure": "a calculated one from the Alexandria database"}, "ground_state": {"method": "r²SCAN", "program": "our DFT code", "energy_above_hull_meV_per_atom": 97, "magnetic_order": "ferromagnetic"}, "notes_on_the_results": {"notes": ["The remaining notes are on the crystal's structure and ground state.", "DFT often gives a metal weak moments that the real one lacks, so this one's may not be real."]}, "run_times": {"this_property": ["Our DFT code, r²SCAN single point with Bader charges (3 atoms, 6,776 k-points, spin-polarised): 91 s on 4 vCPUs (AMD EPYC)."]}}